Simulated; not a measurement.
{"formula": "Fe3Pd12Pt", "space_group": "P4/mmm", "property": "relaxed structure and formation energy", "method": {"name": "r²SCAN", "program": "dft", "known_error": "On magnetic metals in our tests, it missed measured formation enthalpies by 0.08 eV per atom and volumes by 2% on average. Its competing phases and elements may have used any of our builds. Put on one zero, their energies agreed within 0.13 meV per atom in nine of ten, but about one magnetic run in fifty ended in another state."}, "notes": ["A learned potential took the relaxation's first steps, and DFT finished it. No distortion of lower symmetry was looked for, except any that an order of spins or orbitals brings, so the crystal may be unstable against one.", "The values with spin–orbit coupling rest on a further run, with no atom moved and the spins started along c. All the others leave it out.", "The hull is built from a list of measured and predicted phases of these elements, in the same method. Most of those were relaxed by a learned potential and then loosely by DFT, which in a few left the potential's cell as it was.", "In our tests the cohesive energies of 22 transition metals missed by 0.4 eV per atom on average, and a compound carries its elements' errors in proportion.", "The states at the Fermi level are averaged over about 0.1 eV.", "A label such as Fe1 counts that element's sites, in the structure's order.", "The formation energy is relative to ferromagnetic bcc Fe, fcc Pd (ferromagnetic in r²SCAN, unlike the real metal; the moments lower that metal by about 10 meV per Pd atom) and fcc Pt.", "Our list of phases has no other structure of this formula, so none was compared.", "r²SCAN puts the magnetic metals Cr, Fe and Co too low in energy beside many of their compounds, so one that has been made can seem unstable, most of all where that element is among its competing phases. In our tests, the formation energies of CoSb, Co₂P, Zr₂Co, HfCo₂, FeGe, FeSi and Cr₃Si lay about 0.1 to 0.2 eV per atom above measured ones, but those of Pt's alloys with Cr or Fe (CrPt₃, FePt, FePt₃ and Fe₃Pt) lay about as far below.", "r²SCAN can give a metal moments that are too large, or that the real one lacks, and can choose the wrong order."], "values": {"formation_energy_eV_per_atom": -0.13, "energy_above_hull_meV_per_atom": 24, "cohesive_energy_eV_per_atom": 4.44, "band_gap_eV": 0.0, "states_at_fermi_level_per_eV_per_atom": 0.75, "unenhanced_sommerfeld_coefficient_mJ_per_K2_per_mol_of_atoms": 1.76, "density_g_per_cm3": 11.7, "volume_Å3_per_atom": 14.54, "magnetic_order": "ferromagnetic", "kind_of_order_is_decided_in_this_method": true, "net_moment_μB_per_formula_unit": 14.48, "formation_energy_with_spin_orbit_eV_per_atom": -0.128, "band_gap_with_spin_orbit_eV": 0.0, "states_at_fermi_level_with_spin_orbit_per_eV_per_atom": 0.73, "dimensions_of_bonding": 3, "is_polar": false, "nearest_neighbours_Å": {"Fe–Pd": 2.68, "Pd–Pd": 2.71, "Pd–Pt": 2.74}, "neighbours": {"Fe1 and Fe2": "12 Pd at 2.68 to 2.75 Å [cuboctahedron]", "Pd1, Pd3 and Pd4": "8 Pd at 2.71 to 2.74 Å and 4 Fe at 2.73 to 2.75 Å [cuboctahedron]", "Pd2": "4 Pt at 2.74 Å and 8 Pd at 2.80 Å [cuboctahedron]", "Pd5": "2 Fe at 2.68 Å, 8 Pd (2 at 2.71, 4 at 2.74 and 2 at 2.80 Å) and 2 Pt at 2.80 Å [cuboctahedron]", "Pt": "12 Pd (4 at 2.74 and 8 at 2.80 Å) [cuboctahedron]"}, "shortest_distances_of_other_pairs_Å": {"Fe–Pt": 3.87, "Fe–Fe": 3.87, "Pt–Pt": 3.88}, "lowest_mixture_of_other_formulas": [{"formula": "FePd5", "space_group": "Cmmm", "share_of_atoms": 0.688, "formation_energy_eV_per_atom": -0.135, "structure_is_from": "Alexandria"}, {"formula": "Fe2Pd7", "space_group": "Fmmm", "share_of_atoms": 0.188, "formation_energy_eV_per_atom": -0.157, "structure_is_by_analogy": true}, {"formula": "FePdPt2", "space_group": "P4/mmm", "share_of_atoms": 0.125, "formation_energy_eV_per_atom": -0.261, "structure_is_by_analogy": true}], "energy_above_that_mixture_meV_per_atom": 24}, "structure": {"cell": {"a": 3.877, "c": 15.479}, "sites": [["Fe", "1a", 0, 0, 0], ["Fe", "2g", 0, 0, 0.2501], ["Pd", "1c", 0.5, 0.5, 0], ["Pd", "1d", 0.5, 0.5, 0.5], ["Pd", "2h", 0.5, 0.5, 0.2471], ["Pd", "4i", 0, 0.5, 0.1237], ["Pd", "4i", 0, 0.5, 0.3694], ["Pt", "1b", 0, 0, 0.5]], "relaxed_in": "r²SCAN", "before_relaxation": {"source": "a calculated one from the Alexandria database", "space_group": "P4/mmm", "cell": {"a": 3.914, "c": 15.572}, "sites": [["Fe", "1a", 0, 0, 0], ["Fe", "2g", 0, 0, 0.2501], ["Pd", "1c", 0.5, 0.5, 0], ["Pd", "1d", 0.5, 0.5, 0.5], ["Pd", "2h", 0.5, 0.5, 0.2467], ["Pd", "4i", 0, 0.5, 0.1233], ["Pd", "4i", 0, 0.5, 0.369], ["Pt", "1b", 0, 0, 0.5]]}}, "run_times": {"relaxation_and_ground_state": ["The learned potential PET-OMat, first guess at the structure, which DFT may not use (16 atoms): 8 s on 4 vCPUs (Intel Xeon).", "r²SCAN single point, 7 runs (16 atoms): from 15 s (36 k-points, spin-polarised) to 81 s (196 k-points, spin-polarised, light settings) on 4 vCPUs (Intel Xeon), summing to 5.4 min.", "r²SCAN single point, 16 runs (spin-polarised): from 10 s (16 atoms, 256 k-points, light settings) to 1.9 min (64 atoms, 64 k-points, light settings) on 16 vCPUs, summing to 11 min.", "r²SCAN relaxation (16 atoms, 196 k-points, spin-polarised, 4 steps): 12 s on 16 vCPUs (AMD EPYC).", "r²SCAN single point with band energies (16 atoms, 1,152 k-points, bands at 111 k-points, spin-polarised): 67 s on 16 vCPUs (AMD EPYC).", "r²SCAN single point with density of states (16 atoms, 98 k-points, 784-point k-mesh for the density of states, spin-polarised): 24 s on 16 vCPUs (AMD EPYC).", "r²SCAN+SOC single point with density of states (16 atoms, 98 k-points, 784-point k-mesh for the density of states): 2.0 min on 16 vCPUs (Intel Xeon).", "Together these used 4.2 vCPU-hours."]}}